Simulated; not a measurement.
{"material": "amorphous Zr₀.₈Al₀.₂O₁.₉ on GaN", "family": "amorphous insulators on GaN and silicon carbide", "design": {"channel": "GaN", "host": "Zr", "guest": "Al", "share": 0.2, "nitrogen": 0}, "what": "one periodic stack of amorphous Zr₀.₈Al₀.₂O₁.₉ and GaN(0001), with two interfaces", "formula": "Al8Ga120Zr32H18N120O85", "method": "Quenched from the melt with the learned potential PET-MAD, and partly relaxed in r²SCAN with the channel's inner planes held. The barriers use this stack's line-up, HSE06 edges for the channel, and dielectric-dependent PBE0 edges for the vibrating glass. The channel is two mirrored halves, whose backs are capped with hydrogen and face each other across a gap.", "check_against_measurements": {"summary": "Barriers for holes were compared with 18 photoemission values from three groups, mostly of simple oxides on GaN. A change of insulator within one group's values was 0.63 eV off, against 1.03 eV for predicting no change, but among the metal oxides alone it was hardly better than predicting no change. Barriers for electrons failed the same check (1.6 eV off, no better than no change), and oxynitrides, the interface's own dipole and the other properties are unchecked.", "properties": {"barrier for holes": {"bar": "missed, with an error in a change of 0.63 eV, where 0.5 was allowed and predicting no change gives 1.03", "least_change_taken_as_resolved": "0.65 eV"}}, "failed": {"barrier for electrons": "an error in a change of 1.63 eV, against a bar of 0.50 and 1.60 for predicting no change"}}, "known_limit": "Against 12 measured cases on GaN and SiC, ten of this method's conduction edges were within about 0.8 eV, as often high as low. MgO's was about 3 eV too low, and that of an oxide of Al and Ti 1.5 eV too high. So a change in the barrier for electrons between insulators was no better than predicting none.", "caveats": ["By our own rule, a cell is partly crystallised if its cations' strongest Bragg peak is over half a perfect crystal's. Glassy ones have 0.15 to 0.4 of it, and some lie between.", "The hybrid's gaps of these glasses can miss those of real films by about 2 eV either way. Silica's is 9.9 eV against a measured 8.9 (Afanas'ev and Stesmans, 2000), and MgO's barriers on GaN are 2.3 eV for holes and 0.1 for electrons, against a measured 1.2 and 2.8 (Supardan and colleagues, 2019)."], "against_photoemission": "This very pair wasn't compared. In the check's ZrO₂ on GaN, the insulator's conduction edge over the channel's valence edge is 0.32 eV below one group's measured value, and the barrier for holes is 0.75 eV above one group's measured value. This design may miss by another amount.", "quench_ps": 13.8, "partly_crystallised": false, "strongest_bragg_peak_of_the_cations": 0.283, "barriers_ev": {"electrons": 1.718, "holes": 0.925}, "r2scan_gap_at_one_k_point_ev": 2.005, "largest_force_left_ev_angstrom": 0.032, "structure_from_learned_potential": {"lattice_angstrom": [[9.567, 5.524, 0.0], [-9.567, 5.524, 0.0], [0.0, 0.0, 46.449]], "sites_fractional": [["Ga", 0.0041, 0.5013, 0.6044], ["Ga", 0.1661, 0.8311, 0.6043], ["Ga", 0.9973, 0.0003, 0.6054], ["Ga", 0.1732, 0.339, 0.604], ["Ga", 0.3394, 0.6656, 0.6052], ["Ga", 0.3262, 0.1637, 0.6059], ["Ga", 0.5046, 0.4994, 0.6032], ["Ga", 0.6669, 0.8366, 0.6035], ["Ga", 0.4967, 0.0034, 0.6035], ["Ga", 0.6667, 0.3356, 0.6048], ["Ga", 0.8346, 0.6707, 0.6046], ["Ga", 0.8292, 0.1655, 0.6019], ["N", 0.1721, 0.666, 0.591], ["N", 0.3289, 0.0001, 0.5903], ["N", 0.1627, 0.1671, 0.5908], ["N", 0.3384, 0.5019, 0.5898], ["N", 0.5, 0.8359, 0.5905], ["N", 0.4963, 0.3279, 0.5909], ["N", 0.6678, 0.6694, 0.59], ["N", 0.8335, 0.0007, 0.5897], ["N", 0.662, 0.1687, 0.5893], ["N", 0.8367, 0.504, 0.5909], ["N", 0.0009, 0.8359, 0.5909], ["N", 0.003, 0.3342, 0.5906], ["Ga", 0.1678, 0.6667, 0.5486], ["Ga", 0.3326, 0.0003, 0.5485], ["Ga", 0.1661, 0.1664, 0.5487], ["Ga", 0.334, 0.5005, 0.548], ["Ga", 0.4999, 0.8336, 0.5484], ["Ga", 0.4992, 0.3316, 0.5486], ["Ga", 0.667, 0.6671, 0.5481], ["Ga", 0.8338, 0.9999, 0.548], ["Ga", 0.6654, 0.167, 0.5479], ["Ga", 0.8338, 0.5006, 0.5486], ["Ga", 0.0001, 0.8339, 0.5486], ["Ga", 0.001, 0.3338, 0.5483], ["N", 0.0, 0.5, 0.5344], ["N", 0.1667, 0.8333, 0.5344], ["N", 0.0, 0.0, 0.5344], ["N", 0.1667, 0.3333, 0.5344], ["N", 0.3333, 0.6667, 0.5344], ["N", 0.3333, 0.1667, 0.5344], ["N", 0.5, 0.5, 0.5344], ["N", 0.6667, 0.8333, 0.5344], ["N", 0.5, 0.0, 0.5344], ["N", 0.6667, 0.3333, 0.5344], ["N", 0.8333, 0.6667, 0.5344], ["N", 0.8333, 0.1667, 0.5344], ["Ga", 0.0, 0.5, 0.4922], ["Ga", 0.1667, 0.8333, 0.4922], ["Ga", 0.0, 0.0, 0.4922], ["Ga", 0.1667, 0.3333, 0.4922], ["Ga", 0.3333, 0.6667, 0.4922], ["Ga", 0.3333, 0.1667, 0.4922], ["Ga", 0.5, 0.5, 0.4922], ["Ga", 0.6667, 0.8333, 0.4922], ["Ga", 0.5, 0.0, 0.4922], ["Ga", 0.6667, 0.3333, 0.4922], ["Ga", 0.8333, 0.6667, 0.4922], ["Ga", 0.8333, 0.1667, 0.4922], ["N", 0.1667, 0.6667, 0.4784], ["N", 0.3333, 1.0, 0.4784], ["N", 0.1667, 0.1667, 0.4784], ["N", 0.3333, 0.5, 0.4784], ["N", 0.5, 0.8333, 0.4784], ["N", 0.5, 0.3333, 0.4784], ["N", 0.6667, 0.6667, 0.4784], ["N", 0.8333, 1.0, 0.4784], ["N", 0.6667, 0.1667, 0.4784], ["N", 0.8333, 0.5, 0.4784], ["N", 0.0, 0.8333, 0.4784], ["N", 1.0, 0.3333, 0.4784], ["Ga", 0.1667, 0.6667, 0.4363], ["Ga", 0.3333, 1.0, 0.4363], ["Ga", 0.1667, 0.1667, 0.4363], ["Ga", 0.3333, 0.5, 0.4363], ["Ga", 0.5, 0.8333, 0.4363], ["Ga", 0.5, 0.3333, 0.4363], ["Ga", 0.6667, 0.6667, 0.4363], ["Ga", 0.8333, 1.0, 0.4363], ["Ga", 0.6667, 0.1667, 0.4363], ["Ga", 0.8333, 0.5, 0.4363], ["Ga", 0.0, 0.8333, 0.4363], ["Ga", 1.0, 0.3333, 0.4363], ["N", 0.0, 0.5, 0.4225], ["N", 0.1667, 0.8333, 0.4225], ["N", 0.0, 0.0, 0.4225], ["N", 0.1667, 0.3333, 0.4225], ["N", 0.3333, 0.6667, 0.4225], ["N", 0.3333, 0.1667, 0.4225], ["N", 0.5, 0.5, 0.4225], ["N", 0.6667, 0.8333, 0.4225], ["N", 0.5, 0.0, 0.4225], ["N", 0.6667, 0.3333, 0.4225], ["N", 0.8333, 0.6667, 0.4225], ["N", 0.8333, 0.1667, 0.4225], ["Ga", 0.0, 0.5, 0.3804], ["Ga", 0.1667, 0.8333, 0.3804], ["Ga", 0.0, 0.0, 0.3804], ["Ga", 0.1667, 0.3333, 0.3804], ["Ga", 0.3333, 0.6667, 0.3804], ["Ga", 0.3333, 0.1667, 0.3804], ["Ga", 0.5, 0.5, 0.3804], ["Ga", 0.6667, 0.8333, 0.3804], ["Ga", 0.5, 0.0, 0.3804], ["Ga", 0.6667, 0.3333, 0.3804], ["Ga", 0.8333, 0.6667, 0.3804], ["Ga", 0.8333, 0.1667, 0.3804], ["N", 0.1667, 0.6667, 0.3666], ["N", 0.3333, 1.0, 0.3666], ["N", 0.1667, 0.1667, 0.3666], ["N", 0.3333, 0.5, 0.3666], ["N", 0.5, 0.8333, 0.3666], ["N", 0.5, 0.3333, 0.3666], ["N", 0.6667, 0.6667, 0.3666], ["N", 0.8333, 1.0, 0.3666], ["N", 0.6667, 0.1667, 0.3666], ["N", 0.8333, 0.5, 0.3666], ["N", 0.0, 0.8333, 0.3666], ["N", 1.0, 0.3333, 0.3666], ["H", 0.3333, 1.0, 0.3447], ["H", 0.1667, 0.1667, 0.3447], ["H", 0.3333, 0.5, 0.3447], ["H", 0.5, 0.8333, 0.3447], ["H", 0.6667, 0.6667, 0.3447], ["H", 0.6667, 0.1667, 0.3447], ["H", 0.8333, 0.5, 0.3447], ["H", 0.0, 0.8333, 0.3447], ["H", 1.0, 0.3333, 0.3447], ["Ga", 0.998, 0.5001, 0.0005], ["Ga", 0.1689, 0.835, 0.0069], ["Ga", 0.0006, 0.0058, 0.9991], ["Ga", 0.1682, 0.3361, 0.0015], ["Ga", 0.342, 0.6701, 0.0006], ["Ga", 0.3335, 0.1686, 0.9999], ["Ga", 0.5053, 0.5031, 0.001], ["Ga", 0.6694, 0.8341, 0.999], ["Ga", 0.5055, 0.9989, 0.9999], ["Ga", 0.6683, 0.3337, 0.9993], ["Ga", 0.831, 0.6664, 0.0001], ["Ga", 0.8347, 0.1666, 0.9996], ["N", 0.1697, 0.6669, 0.0131], ["N", 0.3376, 0.0015, 0.0135], ["N", 0.1673, 0.1684, 0.0141], ["N", 0.3361, 0.5011, 0.0147], ["N", 0.5049, 0.8351, 0.0148], ["N", 0.5014, 0.333, 0.0135], ["N", 0.6696, 0.6704, 0.0148], ["N", 0.8329, 0.0007, 0.0139], ["N", 0.6688, 0.1678, 0.0137], ["N", 0.8334, 0.5019, 0.0143], ["N", 0.0011, 0.836, 0.0128], ["N", 0.9996, 0.3345, 0.0142], ["Ga", 0.1672, 0.6648, 0.0565], ["Ga", 0.3362, 0.0022, 0.0564], ["Ga", 0.1666, 0.1668, 0.0558], ["Ga", 0.334, 0.5, 0.0562], ["Ga", 0.5015, 0.8338, 0.0561], ["Ga", 0.5007, 0.3336, 0.0556], ["Ga", 0.6668, 0.6676, 0.0561], ["Ga", 0.8325, 1.0, 0.0556], ["Ga", 0.6676, 0.1672, 0.0556], ["Ga", 0.8327, 0.4998, 0.0559], ["Ga", 0.9981, 0.8337, 0.0562], ["Ga", 0.9994, 0.3327, 0.056], ["N", 0.0, 0.5, 0.0697], ["N", 0.1667, 0.8333, 0.0697], ["N", 0.0, 0.0, 0.0697], ["N", 0.1667, 0.3333, 0.0697], ["N", 0.3333, 0.6667, 0.0697], ["N", 0.3333, 0.1667, 0.0697], ["N", 0.5, 0.5, 0.0697], ["N", 0.6667, 0.8333, 0.0697], ["N", 0.5, 0.0, 0.0697], ["N", 0.6667, 0.3333, 0.0697], ["N", 0.8333, 0.6667, 0.0697], ["N", 0.8333, 0.1667, 0.0697], ["Ga", 0.0, 0.5, 0.1118], ["Ga", 0.1667, 0.8333, 0.1118], ["Ga", 0.0, 0.0, 0.1118], ["Ga", 0.1667, 0.3333, 0.1118], ["Ga", 0.3333, 0.6667, 0.1118], ["Ga", 0.3333, 0.1667, 0.1118], ["Ga", 0.5, 0.5, 0.1118], ["Ga", 0.6667, 0.8333, 0.1118], ["Ga", 0.5, 0.0, 0.1118], ["Ga", 0.6667, 0.3333, 0.1118], ["Ga", 0.8333, 0.6667, 0.1118], ["Ga", 0.8333, 0.1667, 0.1118], ["N", 0.1667, 0.6667, 0.1256], ["N", 0.3333, 1.0, 0.1256], ["N", 0.1667, 0.1667, 0.1256], ["N", 0.3333, 0.5, 0.1256], ["N", 0.5, 0.8333, 0.1256], ["N", 0.5, 0.3333, 0.1256], ["N", 0.6667, 0.6667, 0.1256], ["N", 0.8333, 1.0, 0.1256], ["N", 0.6667, 0.1667, 0.1256], ["N", 0.8333, 0.5, 0.1256], ["N", 0.0, 0.8333, 0.1256], ["N", 1.0, 0.3333, 0.1256], ["Ga", 0.1667, 0.6667, 0.1677], ["Ga", 0.3333, 1.0, 0.1677], ["Ga", 0.1667, 0.1667, 0.1677], ["Ga", 0.3333, 0.5, 0.1677], ["Ga", 0.5, 0.8333, 0.1677], ["Ga", 0.5, 0.3333, 0.1677], ["Ga", 0.6667, 0.6667, 0.1677], ["Ga", 0.8333, 1.0, 0.1677], ["Ga", 0.6667, 0.1667, 0.1677], ["Ga", 0.8333, 0.5, 0.1677], ["Ga", 0.0, 0.8333, 0.1677], ["Ga", 1.0, 0.3333, 0.1677], ["N", 0.0, 0.5, 0.1815], ["N", 0.1667, 0.8333, 0.1815], ["N", 0.0, 0.0, 0.1815], ["N", 0.1667, 0.3333, 0.1815], ["N", 0.3333, 0.6667, 0.1815], ["N", 0.3333, 0.1667, 0.1815], ["N", 0.5, 0.5, 0.1815], ["N", 0.6667, 0.8333, 0.1815], ["N", 0.5, 0.0, 0.1815], ["N", 0.6667, 0.3333, 0.1815], ["N", 0.8333, 0.6667, 0.1815], ["N", 0.8333, 0.1667, 0.1815], ["Ga", 0.0, 0.5, 0.2237], ["Ga", 0.1667, 0.8333, 0.2237], ["Ga", 0.0, 0.0, 0.2237], ["Ga", 0.1667, 0.3333, 0.2237], ["Ga", 0.3333, 0.6667, 0.2237], ["Ga", 0.3333, 0.1667, 0.2237], ["Ga", 0.5, 0.5, 0.2237], ["Ga", 0.6667, 0.8333, 0.2237], ["Ga", 0.5, 0.0, 0.2237], ["Ga", 0.6667, 0.3333, 0.2237], ["Ga", 0.8333, 0.6667, 0.2237], ["Ga", 0.8333, 0.1667, 0.2237], ["N", 0.1667, 0.6667, 0.2374], ["N", 0.3333, 1.0, 0.2374], ["N", 0.1667, 0.1667, 0.2374], ["N", 0.3333, 0.5, 0.2374], ["N", 0.5, 0.8333, 0.2374], ["N", 0.5, 0.3333, 0.2374], ["N", 0.6667, 0.6667, 0.2374], ["N", 0.8333, 1.0, 0.2374], ["N", 0.6667, 0.1667, 0.2374], ["N", 0.8333, 0.5, 0.2374], ["N", 0.0, 0.8333, 0.2374], ["N", 1.0, 0.3333, 0.2374], ["H", 0.3333, 1.0, 0.2594], ["H", 0.1667, 0.1667, 0.2594], ["H", 0.3333, 0.5, 0.2594], ["H", 0.5, 0.8333, 0.2594], ["H", 0.6667, 0.6667, 0.2594], ["H", 0.6667, 0.1667, 0.2594], ["H", 0.8333, 0.5, 0.2594], ["H", 0.0, 0.8333, 0.2594], ["H", 1.0, 0.3333, 0.2594], ["O", 0.4646, 0.983, 0.643], ["Zr", 0.5014, 0.8544, 0.6659], ["O", 0.4846, 0.1502, 0.9132], ["O", 0.4696, 0.7322, 0.7539], ["O", 0.5298, 0.9895, 0.9611], ["O", 0.0077, 0.6608, 0.9109], ["Al", 0.3408, 0.5564, 0.7701], ["O", 0.1219, 0.2235, 0.8452], ["O", 0.1748, 0.8397, 0.8713], ["O", 0.9811, 0.0177, 0.9609], ["Al", 0.679, 0.6785, 0.938], ["Zr", 0.7446, 0.2631, 0.7866], ["O", 0.4251, 0.4523, 0.7641], ["O", 0.5246, 0.3517, 0.8589], ["O", 0.3822, 0.201, 0.7456], ["Zr", 0.6442, 0.764, 0.7193], ["Zr", 0.8383, 0.3285, 0.6645], ["O", 0.8567, 0.8949, 0.6981], ["Al", 0.5195, 0.8375, 0.9377], ["O", 0.8288, 0.8198, 0.9139], ["Zr", 0.211, 0.6973, 0.8929], ["O", 0.6801, 0.3671, 0.7531], ["O", 0.3525, 0.3545, 0.9117], ["O", 0.3827, 0.6589, 0.6448], ["O", 0.6348, 0.9399, 0.7013], ["O", 0.6748, 0.8561, 0.6437], ["O", 0.7409, 0.0962, 0.8031], ["O", 0.1229, 0.576, 0.7096], ["O", 0.6945, 0.3708, 0.6442], ["O", 0.0141, 0.1167, 0.7319], ["Zr", 0.3122, 0.9066, 0.836], ["O", 0.5809, 0.0834, 0.7582], ["O", 0.9707, 0.9957, 0.646], ["O", 0.622, 0.7919, 0.8122], ["O", 0.9636, 0.2272, 0.6855], ["O", 0.2012, 0.6439, 0.7644], ["O", 0.5162, 0.5239, 0.9619], ["Zr", 0.3117, 0.7375, 0.7261], ["O", 0.3462, 0.756, 0.8564], ["Zr", 0.5692, 0.2615, 0.7149], ["Zr", 0.6447, 0.1568, 0.9322], ["O", 0.1151, 0.1523, 0.7808], ["O", 0.081, 0.7227, 0.8123], ["O", 0.3798, 0.6853, 0.962], ["Al", 0.8075, 0.8309, 0.6611], ["O", 0.4362, 0.0875, 0.6968], ["Zr", 0.7898, 0.7536, 0.8288], ["O", 0.0644, 0.4938, 0.8589], ["O", 0.7673, 0.9512, 0.7517], ["O", 0.7348, 0.2359, 0.7016], ["Zr", 0.4068, 0.5101, 0.6715], ["Zr", 0.99, 0.8215, 0.8878], ["O", 0.852, 0.528, 0.6838], ["Zr", 0.1372, 0.3662, 0.8718], ["Zr", 0.5263, 0.4907, 0.8828], ["Zr", 0.6082, 0.9256, 0.7831], ["O", 0.983, 0.4989, 0.9609], ["O", 0.3103, 0.1474, 0.9616], ["Zr", 0.4032, 0.0693, 0.7732], ["O", 0.6811, 0.3266, 0.96], ["Al", 0.6915, 0.5209, 0.6657], ["O", 0.7547, 0.3396, 0.8326], ["O", 0.1894, 0.4202, 0.7517], ["Zr", 0.0225, 0.4673, 0.7492], ["Zr", 0.8247, 0.1154, 0.7175], ["O", 0.9409, 0.438, 0.7925], ["Zr", 0.4466, 0.6684, 0.8379], ["Zr", 0.271, 0.9853, 0.6728], ["Zr", 0.6284, 0.5016, 0.769], ["Zr", 0.8319, 0.5129, 0.9333], ["Zr", 0.0038, 0.3489, 0.9366], ["O", 0.7512, 0.5908, 0.8038], ["O", 0.3315, 0.5621, 0.8071], ["O", 0.5285, 0.4897, 0.6424], ["O", 0.6739, 0.8272, 0.9587], ["O", 0.1787, 0.4986, 0.9119], ["O", 0.3455, 0.4978, 0.8663], ["O", 0.4619, 0.0764, 0.851], ["O", 0.9075, 0.9233, 0.7999], ["O", 0.2183, 0.3575, 0.6439], ["O", 0.8741, 0.6512, 0.856], ["Al", 0.5697, 0.2479, 0.8386], ["O", 0.1721, 0.3712, 0.9623], ["O", 0.9543, 0.6066, 0.7499], ["O", 0.3141, 0.8177, 0.6868], ["O", 0.5252, 0.6675, 0.9173], ["O", 0.0145, 0.4964, 0.6447], ["O", 0.85, 0.1763, 0.959], ["O", 0.241, 0.0118, 0.8077], ["O", 0.6196, 0.6617, 0.8568], ["O", 0.4349, 0.6698, 0.7005], ["O", 0.0021, 0.2114, 0.9061], ["O", 0.9619, 0.9162, 0.8521], ["Zr", 0.8702, 0.0102, 0.9283], ["O", 0.0783, 0.8265, 0.6962], ["Zr", 0.3551, 0.5148, 0.9387], ["O", 0.6491, 0.6637, 0.6828], ["Zr", 0.0542, 0.6552, 0.676], ["O", 0.8216, 0.6877, 0.6445], ["O", 0.4251, 0.9071, 0.8005], ["O", 0.2802, 0.8906, 0.7477], ["O", 0.678, 0.5373, 0.9139], ["O", 0.2749, 0.1304, 0.6446], ["Zr", 0.3107, 0.1545, 0.9205], ["Al", 0.9513, 0.0047, 0.7644], ["Al", 0.021, 0.932, 0.7133], ["O", 0.7989, 0.1755, 0.6397], ["O", 0.8722, 0.2576, 0.7502], ["O", 0.1535, 0.81, 0.6437], ["O", 0.7047, 0.6661, 0.7459], ["O", 0.8287, 0.3385, 0.9156], ["O", 0.367, 0.8066, 0.9163], ["O", 0.539, 0.2319, 0.8005], ["Zr", 0.1144, 0.1872, 0.6692], ["O", 0.1703, 0.08, 0.6974], ["O", 0.123, 0.0081, 0.9068], ["Zr", 0.2323, 0.2659, 0.7405], ["O", 0.8072, 0.6508, 0.9609], ["Zr", 0.0918, 0.0652, 0.82], ["Zr", 0.0917, 0.7673, 0.7699], ["Zr", 0.936, 0.5325, 0.8318], ["O", 0.5613, 0.4071, 0.6934], ["O", 0.0187, 0.8965, 0.7507], ["O", 0.6737, 0.9919, 0.9183], ["O", 0.2708, 0.3498, 0.6988]]}, "structure_after_r2scan": {"lattice_angstrom": [[9.567, 5.524, 0.0], [-9.567, 5.524, 0.0], [0.0, 0.0, 46.449]], "sites_fractional": [["Ga", 0.0034, 0.5002, 0.6042], ["Ga", 0.1655, 0.8299, 0.6042], ["Ga", 0.9967, 0.9993, 0.6054], ["Ga", 0.1724, 0.3375, 0.6038], ["Ga", 0.3389, 0.6642, 0.605], ["Ga", 0.3256, 0.1621, 0.6057], ["Ga", 0.5037, 0.4981, 0.603], ["Ga", 0.6663, 0.8355, 0.6033], ["Ga", 0.4961, 0.0016, 0.6032], ["Ga", 0.666, 0.3341, 0.6045], ["Ga", 0.8338, 0.6694, 0.6044], ["Ga", 0.8291, 0.1649, 0.6014], ["N", 0.1716, 0.665, 0.591], ["N", 0.3283, 0.9987, 0.5902], ["N", 0.1622, 0.1659, 0.5907], ["N", 0.3378, 0.5005, 0.5898], ["N", 0.4995, 0.8344, 0.5903], ["N", 0.4958, 0.3268, 0.5907], ["N", 0.6672, 0.6684, 0.5899], ["N", 0.833, 0.9997, 0.5895], ["N", 0.6615, 0.1674, 0.5892], ["N", 0.8363, 0.503, 0.5907], ["N", 0.0003, 0.8349, 0.5908], ["N", 0.003, 0.3338, 0.5904], ["Ga", 0.1677, 0.6666, 0.5487], ["Ga", 0.3325, 0.0002, 0.5484], ["Ga", 0.1659, 0.1662, 0.5487], ["Ga", 0.334, 0.5003, 0.548], ["Ga", 0.4998, 0.8334, 0.5483], ["Ga", 0.4991, 0.3315, 0.5486], ["Ga", 0.667, 0.6671, 0.5481], ["Ga", 0.8338, 0.9997, 0.548], ["Ga", 0.6652, 0.1669, 0.5478], ["Ga", 0.8338, 0.5007, 0.5486], ["Ga", 0.0, 0.8339, 0.5487], ["Ga", 0.0011, 0.3339, 0.5483], ["N", 0.0, 0.5, 0.5344], ["N", 0.1667, 0.8333, 0.5344], ["N", 0.0, 0.0, 0.5344], ["N", 0.1667, 0.3333, 0.5344], ["N", 0.3333, 0.6667, 0.5344], ["N", 0.3333, 0.1667, 0.5344], ["N", 0.5, 0.5, 0.5344], ["N", 0.6667, 0.8333, 0.5344], ["N", 0.5, 0.0, 0.5344], ["N", 0.6667, 0.3333, 0.5344], ["N", 0.8333, 0.6667, 0.5344], ["N", 0.8333, 0.1667, 0.5344], ["Ga", 0.0, 0.5, 0.4922], ["Ga", 0.1667, 0.8333, 0.4922], ["Ga", 0.0, 0.0, 0.4922], ["Ga", 0.1667, 0.3333, 0.4922], ["Ga", 0.3333, 0.6667, 0.4922], ["Ga", 0.3333, 0.1667, 0.4922], ["Ga", 0.5, 0.5, 0.4922], ["Ga", 0.6667, 0.8333, 0.4922], ["Ga", 0.5, 0.0, 0.4922], ["Ga", 0.6667, 0.3333, 0.4922], ["Ga", 0.8333, 0.6667, 0.4922], ["Ga", 0.8333, 0.1667, 0.4922], ["N", 0.1667, 0.6667, 0.4784], ["N", 0.3333, 1.0, 0.4784], ["N", 0.1667, 0.1667, 0.4784], ["N", 0.3333, 0.5, 0.4784], ["N", 0.5, 0.8333, 0.4784], ["N", 0.5, 0.3333, 0.4784], ["N", 0.6667, 0.6667, 0.4784], ["N", 0.8333, 1.0, 0.4784], ["N", 0.6667, 0.1667, 0.4784], ["N", 0.8333, 0.5, 0.4784], ["N", 0.0, 0.8333, 0.4784], ["N", 1.0, 0.3333, 0.4784], ["Ga", 0.1667, 0.6667, 0.4363], ["Ga", 0.3333, 1.0, 0.4363], ["Ga", 0.1667, 0.1667, 0.4363], ["Ga", 0.3333, 0.5, 0.4363], ["Ga", 0.5, 0.8333, 0.4363], ["Ga", 0.5, 0.3333, 0.4363], ["Ga", 0.6667, 0.6667, 0.4363], ["Ga", 0.8333, 1.0, 0.4363], ["Ga", 0.6667, 0.1667, 0.4363], ["Ga", 0.8333, 0.5, 0.4363], ["Ga", 0.0, 0.8333, 0.4363], ["Ga", 1.0, 0.3333, 0.4363], ["N", 0.0, 0.5, 0.4225], ["N", 0.1667, 0.8333, 0.4225], ["N", 0.0, 0.0, 0.4225], ["N", 0.1667, 0.3333, 0.4225], ["N", 0.3333, 0.6667, 0.4225], ["N", 0.3333, 0.1667, 0.4225], ["N", 0.5, 0.5, 0.4225], ["N", 0.6667, 0.8333, 0.4225], ["N", 0.5, 0.0, 0.4225], ["N", 0.6667, 0.3333, 0.4225], ["N", 0.8333, 0.6667, 0.4225], ["N", 0.8333, 0.1667, 0.4225], ["Ga", 0.0, 0.5, 0.3804], ["Ga", 0.1667, 0.8333, 0.3804], ["Ga", 0.0, 0.0, 0.3804], ["Ga", 0.1667, 0.3333, 0.3804], ["Ga", 0.3333, 0.6667, 0.3804], ["Ga", 0.3333, 0.1667, 0.3804], ["Ga", 0.5, 0.5, 0.3804], ["Ga", 0.6667, 0.8333, 0.3804], ["Ga", 0.5, 0.0, 0.3804], ["Ga", 0.6667, 0.3333, 0.3804], ["Ga", 0.8333, 0.6667, 0.3804], ["Ga", 0.8333, 0.1667, 0.3804], ["N", 0.1667, 0.6667, 0.3666], ["N", 0.3333, 1.0, 0.3666], ["N", 0.1667, 0.1667, 0.3666], ["N", 0.3333, 0.5, 0.3666], ["N", 0.5, 0.8333, 0.3666], ["N", 0.5, 0.3333, 0.3666], ["N", 0.6667, 0.6667, 0.3666], ["N", 0.8333, 1.0, 0.3666], ["N", 0.6667, 0.1667, 0.3666], ["N", 0.8333, 0.5, 0.3666], ["N", 0.0, 0.8333, 0.3666], ["N", 1.0, 0.3333, 0.3666], ["H", 0.3333, 1.0, 0.3447], ["H", 0.1667, 0.1667, 0.3447], ["H", 0.3333, 0.5, 0.3447], ["H", 0.5, 0.8333, 0.3447], ["H", 0.6667, 0.6667, 0.3447], ["H", 0.6667, 0.1667, 0.3447], ["H", 0.8333, 0.5, 0.3447], ["H", 0.0, 0.8333, 0.3447], ["H", 1.0, 0.3333, 0.3447], ["Ga", 0.9968, 0.4992, 0.0002], ["Ga", 0.1681, 0.8346, 0.0063], ["Ga", 0.9998, 0.0046, 0.9986], ["Ga", 0.1674, 0.3352, 0.0013], ["Ga", 0.3411, 0.6693, 0.0003], ["Ga", 0.3319, 0.167, 0.9996], ["Ga", 0.5039, 0.5017, 0.0005], ["Ga", 0.6683, 0.8328, 0.9987], ["Ga", 0.5039, 0.9976, 0.9996], ["Ga", 0.6666, 0.3321, 0.999], ["Ga", 0.8297, 0.6651, 0.9997], ["Ga", 0.8332, 0.1648, 0.9994], ["N", 0.1688, 0.6662, 0.0129], ["N", 0.3369, 0.0006, 0.0136], ["N", 0.1661, 0.1674, 0.0139], ["N", 0.3354, 0.5006, 0.0145], ["N", 0.5043, 0.8343, 0.0145], ["N", 0.5002, 0.3321, 0.0133], ["N", 0.6684, 0.6692, 0.0145], ["N", 0.832, 0.9994, 0.0137], ["N", 0.6677, 0.1665, 0.0135], ["N", 0.8322, 0.5006, 0.014], ["N", 0.9999, 0.8347, 0.0126], ["N", 0.9985, 0.3335, 0.0139], ["Ga", 0.1671, 0.6648, 0.0562], ["Ga", 0.336, 0.002, 0.0563], ["Ga", 0.1664, 0.1668, 0.0557], ["Ga", 0.334, 0.4999, 0.056], ["Ga", 0.5016, 0.8338, 0.0559], ["Ga", 0.5005, 0.3336, 0.0554], ["Ga", 0.6666, 0.6675, 0.0559], ["Ga", 0.8324, 0.9998, 0.0554], ["Ga", 0.6674, 0.167, 0.0554], ["Ga", 0.8325, 0.4997, 0.0557], ["Ga", 0.9979, 0.8336, 0.056], ["Ga", 0.9992, 0.3326, 0.0558], ["N", 0.0, 0.5, 0.0697], ["N", 0.1667, 0.8333, 0.0697], ["N", 0.0, 0.0, 0.0697], ["N", 0.1667, 0.3333, 0.0697], ["N", 0.3333, 0.6667, 0.0697], ["N", 0.3333, 0.1667, 0.0697], ["N", 0.5, 0.5, 0.0697], ["N", 0.6667, 0.8333, 0.0697], ["N", 0.5, 0.0, 0.0697], ["N", 0.6667, 0.3333, 0.0697], ["N", 0.8333, 0.6667, 0.0697], ["N", 0.8333, 0.1667, 0.0697], ["Ga", 0.0, 0.5, 0.1118], ["Ga", 0.1667, 0.8333, 0.1118], ["Ga", 0.0, 0.0, 0.1118], ["Ga", 0.1667, 0.3333, 0.1118], ["Ga", 0.3333, 0.6667, 0.1118], ["Ga", 0.3333, 0.1667, 0.1118], ["Ga", 0.5, 0.5, 0.1118], ["Ga", 0.6667, 0.8333, 0.1118], ["Ga", 0.5, 0.0, 0.1118], ["Ga", 0.6667, 0.3333, 0.1118], ["Ga", 0.8333, 0.6667, 0.1118], ["Ga", 0.8333, 0.1667, 0.1118], ["N", 0.1667, 0.6667, 0.1256], ["N", 0.3333, 1.0, 0.1256], ["N", 0.1667, 0.1667, 0.1256], ["N", 0.3333, 0.5, 0.1256], ["N", 0.5, 0.8333, 0.1256], ["N", 0.5, 0.3333, 0.1256], ["N", 0.6667, 0.6667, 0.1256], ["N", 0.8333, 1.0, 0.1256], ["N", 0.6667, 0.1667, 0.1256], ["N", 0.8333, 0.5, 0.1256], ["N", 0.0, 0.8333, 0.1256], ["N", 1.0, 0.3333, 0.1256], ["Ga", 0.1667, 0.6667, 0.1677], ["Ga", 0.3333, 1.0, 0.1677], ["Ga", 0.1667, 0.1667, 0.1677], ["Ga", 0.3333, 0.5, 0.1677], ["Ga", 0.5, 0.8333, 0.1677], ["Ga", 0.5, 0.3333, 0.1677], ["Ga", 0.6667, 0.6667, 0.1677], ["Ga", 0.8333, 1.0, 0.1677], ["Ga", 0.6667, 0.1667, 0.1677], ["Ga", 0.8333, 0.5, 0.1677], ["Ga", 0.0, 0.8333, 0.1677], ["Ga", 1.0, 0.3333, 0.1677], ["N", 0.0, 0.5, 0.1815], ["N", 0.1667, 0.8333, 0.1815], ["N", 0.0, 0.0, 0.1815], ["N", 0.1667, 0.3333, 0.1815], ["N", 0.3333, 0.6667, 0.1815], ["N", 0.3333, 0.1667, 0.1815], ["N", 0.5, 0.5, 0.1815], ["N", 0.6667, 0.8333, 0.1815], ["N", 0.5, 0.0, 0.1815], ["N", 0.6667, 0.3333, 0.1815], ["N", 0.8333, 0.6667, 0.1815], ["N", 0.8333, 0.1667, 0.1815], ["Ga", 0.0, 0.5, 0.2237], ["Ga", 0.1667, 0.8333, 0.2237], ["Ga", 0.0, 0.0, 0.2237], ["Ga", 0.1667, 0.3333, 0.2237], ["Ga", 0.3333, 0.6667, 0.2237], ["Ga", 0.3333, 0.1667, 0.2237], ["Ga", 0.5, 0.5, 0.2237], ["Ga", 0.6667, 0.8333, 0.2237], ["Ga", 0.5, 0.0, 0.2237], ["Ga", 0.6667, 0.3333, 0.2237], ["Ga", 0.8333, 0.6667, 0.2237], ["Ga", 0.8333, 0.1667, 0.2237], ["N", 0.1667, 0.6667, 0.2374], ["N", 0.3333, 1.0, 0.2374], ["N", 0.1667, 0.1667, 0.2374], ["N", 0.3333, 0.5, 0.2374], ["N", 0.5, 0.8333, 0.2374], ["N", 0.5, 0.3333, 0.2374], ["N", 0.6667, 0.6667, 0.2374], ["N", 0.8333, 1.0, 0.2374], ["N", 0.6667, 0.1667, 0.2374], ["N", 0.8333, 0.5, 0.2374], ["N", 0.0, 0.8333, 0.2374], ["N", 1.0, 0.3333, 0.2374], ["H", 0.3333, 1.0, 0.2594], ["H", 0.1667, 0.1667, 0.2594], ["H", 0.3333, 0.5, 0.2594], ["H", 0.5, 0.8333, 0.2594], ["H", 0.6667, 0.6667, 0.2594], ["H", 0.6667, 0.1667, 0.2594], ["H", 0.8333, 0.5, 0.2594], ["H", 0.0, 0.8333, 0.2594], ["H", 1.0, 0.3333, 0.2594], ["O", 0.4646, 0.9787, 0.6425], ["Zr", 0.4989, 0.8508, 0.6658], ["O", 0.4816, 0.1477, 0.9126], ["O", 0.4643, 0.7265, 0.7535], ["O", 0.5236, 0.9854, 0.9607], ["O", 0.0016, 0.654, 0.9104], ["Al", 0.3284, 0.5509, 0.7699], ["O", 0.1152, 0.2162, 0.8447], ["O", 0.1664, 0.8293, 0.8706], ["O", 0.9794, 0.0124, 0.9604], ["Al", 0.6741, 0.6724, 0.9378], ["Zr", 0.7379, 0.2568, 0.7864], ["O", 0.4104, 0.4426, 0.7631], ["O", 0.5158, 0.3458, 0.8581], ["O", 0.3806, 0.1982, 0.7451], ["Zr", 0.64, 0.7578, 0.7194], ["Zr", 0.8372, 0.3265, 0.6645], ["O", 0.8514, 0.8891, 0.6979], ["Al", 0.5136, 0.8342, 0.9376], ["O", 0.8234, 0.8152, 0.9135], ["Zr", 0.2031, 0.6879, 0.8923], ["O", 0.6766, 0.3628, 0.7527], ["O", 0.347, 0.3487, 0.9117], ["O", 0.3819, 0.656, 0.6444], ["O", 0.6316, 0.9358, 0.7011], ["O", 0.6722, 0.8529, 0.6435], ["O", 0.7343, 0.09, 0.8025], ["O", 0.1183, 0.5718, 0.7096], ["O", 0.6932, 0.3677, 0.6437], ["O", 0.0082, 0.1088, 0.7313], ["Zr", 0.3012, 0.8947, 0.8349], ["O", 0.5747, 0.0767, 0.758], ["O", 0.9678, 0.9939, 0.6458], ["O", 0.6158, 0.7864, 0.8121], ["O", 0.9592, 0.2231, 0.6855], ["O", 0.2002, 0.6369, 0.7645], ["O", 0.5127, 0.5204, 0.9614], ["Zr", 0.3071, 0.7323, 0.7257], ["O", 0.335, 0.7451, 0.8556], ["Zr", 0.5664, 0.2578, 0.7143], ["Zr", 0.6402, 0.1527, 0.9319], ["O", 0.1089, 0.1448, 0.7804], ["O", 0.0765, 0.7131, 0.8124], ["O", 0.3777, 0.6824, 0.9617], ["Al", 0.8037, 0.8266, 0.6611], ["O", 0.4341, 0.0839, 0.6961], ["Zr", 0.7819, 0.7467, 0.8282], ["O", 0.0576, 0.4838, 0.859], ["O", 0.7617, 0.9437, 0.7515], ["O", 0.7304, 0.2309, 0.7011], ["Zr", 0.4049, 0.5062, 0.6714], ["Zr", 0.9849, 0.8154, 0.887], ["O", 0.8494, 0.5246, 0.6835], ["Zr", 0.1309, 0.3559, 0.872], ["Zr", 0.5212, 0.4845, 0.8828], ["Zr", 0.6015, 0.9183, 0.7828], ["O", 0.9805, 0.4949, 0.9606], ["O", 0.3058, 0.1407, 0.9614], ["Zr", 0.3967, 0.063, 0.7724], ["O", 0.6768, 0.3228, 0.9598], ["Al", 0.6889, 0.5172, 0.6654], ["O", 0.7455, 0.3317, 0.8322], ["O", 0.1787, 0.4117, 0.751], ["Zr", 0.0166, 0.4624, 0.7494], ["Zr", 0.8195, 0.1106, 0.7174], ["O", 0.9327, 0.4327, 0.7923], ["Zr", 0.4406, 0.661, 0.8378], ["Zr", 0.2669, 0.9819, 0.6727], ["Zr", 0.6125, 0.4863, 0.7694], ["Zr", 0.8277, 0.508, 0.9331], ["Zr", 0.9995, 0.3428, 0.9369], ["O", 0.7381, 0.5831, 0.8033], ["O", 0.3285, 0.5529, 0.807], ["O", 0.5263, 0.4863, 0.6419], ["O", 0.6707, 0.8244, 0.9582], ["O", 0.1723, 0.4909, 0.912], ["O", 0.3392, 0.4906, 0.8665], ["O", 0.4483, 0.0696, 0.8491], ["O", 0.9019, 0.9158, 0.7993], ["O", 0.2151, 0.3534, 0.6437], ["O", 0.8681, 0.6441, 0.8552], ["Al", 0.56, 0.2419, 0.8377], ["O", 0.17, 0.3667, 0.9621], ["O", 0.9551, 0.6067, 0.7497], ["O", 0.3099, 0.8125, 0.6864], ["O", 0.5213, 0.6601, 0.9167], ["O", 0.0127, 0.4952, 0.6445], ["O", 0.8444, 0.1698, 0.9589], ["O", 0.2294, 0.9973, 0.8055], ["O", 0.6123, 0.6528, 0.8564], ["O", 0.4319, 0.6662, 0.7002], ["O", 0.9961, 0.2047, 0.9064], ["O", 0.9562, 0.9086, 0.8513], ["Zr", 0.8625, 0.003, 0.9286], ["O", 0.0734, 0.8241, 0.6954], ["Zr", 0.3504, 0.5112, 0.9381], ["O", 0.6449, 0.6591, 0.6824], ["Zr", 0.052, 0.653, 0.6759], ["O", 0.8187, 0.6847, 0.6442], ["O", 0.418, 0.8987, 0.7999], ["O", 0.2744, 0.8851, 0.7471], ["O", 0.6749, 0.5319, 0.9135], ["O", 0.2721, 0.1252, 0.6441], ["Zr", 0.3057, 0.1488, 0.9204], ["Al", 0.9455, 0.9983, 0.764], ["Al", 0.017, 0.9294, 0.713], ["O", 0.8025, 0.1773, 0.6391], ["O", 0.8658, 0.253, 0.75], ["O", 0.1518, 0.8073, 0.6434], ["O", 0.6878, 0.6484, 0.7454], ["O", 0.825, 0.3332, 0.9155], ["O", 0.3609, 0.7971, 0.9156], ["O", 0.532, 0.2301, 0.7995], ["Zr", 0.1108, 0.1848, 0.6692], ["O", 0.1667, 0.0767, 0.6971], ["O", 0.1207, 0.0027, 0.9057], ["Zr", 0.229, 0.2626, 0.7405], ["O", 0.8037, 0.6472, 0.9606], ["Zr", 0.0858, 0.0579, 0.8193], ["Zr", 0.0885, 0.7655, 0.7702], ["Zr", 0.9296, 0.5235, 0.832], ["O", 0.5572, 0.4014, 0.6924], ["O", 0.0128, 0.89, 0.7502], ["O", 0.6669, 0.9872, 0.9178], ["O", 0.2674, 0.3457, 0.6985]]}, "definitions": "The barrier for holes is the channel's valence edge less the insulator's, and that for electrons is the insulator's conduction edge less the channel's. By our own rule, the glass's valence edge passes over one filled level for every 20 anions, which in oxides usually puts it 0.2 to 0.7 eV under the highest, and with nitrogen can put it further. Its conduction edge passes over up to as many empty levels that are spread over fewer than ten atoms.", "run_times": ["r²SCAN and HSE06 on the channel's crystal (4 atoms): 11 s on 16 vCPUs (Intel Xeon).", "melt, quench and vibrations of the glass with PET-MAD, 6 runs (116 atoms): 927 to 3,151 s each on 4 vCPUs (AMD EPYC, Intel Xeon).", "r²SCAN relaxation of the glass in the DFT code, 6 runs (116 atoms): 116 to 660 s each on 16 vCPUs (AMD EPYC, Intel Xeon).", "levels of the glass in the DFT code, once with HSE06 and twice with dielectric-dependent PBE0, 6 runs (116 atoms): 345 to 671 s each on 16 vCPUs (AMD EPYC, Intel Xeon).", "melt and quench of the insulator on the channel with PET-MAD, 10 runs (293 atoms): 1,340 to 3,391 s each on 16 vCPUs (AMD EPYC, Intel Xeon).", "r²SCAN relaxation of the stack in the DFT code, 10 runs (383 atoms): 387 to 665 s each on 16 vCPUs (AMD EPYC, Intel Xeon)."]}